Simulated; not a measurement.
{"formula": "FeGeOSe", "space_group": "P2_12_12_1", "property": "magnetic ground state among collinear orders", "method": {"name": "r²SCAN", "program": "dft", "known_error": "On insulators without a U in our tests, it told rightly whether a magnet has a net moment or is an antiferromagnet in 124 of 135, missed measured ordered moments by 0.4 μB on average, and gave an order to 9 of 22 that really have none. Its competing phases and elements may have used any of our builds. Put on one zero, their energies agreed within 0.13 meV per atom in nine of ten, but about one magnetic run in fifty ended in another state."}, "notes": ["The moments are spins alone, and a site's is that within a sphere whose radius is about 0.4 of its atom's shortest bond."], "caution": "Some of these results are doubtful; see the notes after them.", "values": {"magnetic_order": "antiferromagnetic", "kind_of_order_is_decided_in_this_method": true, "net_moment_μB_per_formula_unit": 0.0, "site_moments_μB": {"Fe": [3.13, -3.13]}, "list_of_orders": [{"order": "the ground state's order (spins opposed in all of the Fe–Fe pairs at 3.41 Å, all at 4.40 Å and none at 5.63 Å)", "energy_meV_per_magnetic_atom": -84}, {"order": "spins opposed in all of the Fe–Fe pairs at 3.41 Å, none at 4.40 Å and all at 5.63 Å", "energy_meV_per_magnetic_atom": -70}, {"order": "spins opposed in all of the Fe–Fe pairs at 3.41 Å, half at 4.40 Å and half at 5.63 Å", "energy_meV_per_magnetic_atom": -69}, {"order": "spins opposed in half of the Fe–Fe pairs at 3.41 Å, all at 4.40 Å and half at 5.63 Å", "energy_meV_per_magnetic_atom": -55}, {"order": "parallel spins", "energy_meV_per_magnetic_atom": 0}]}, "structure": {"cell": {"a": 6.095, "b": 4.765, "c": 9.823}, "sites": [["Fe", "4a", 0.0723, 0.1856, 0.434], ["Ge", "4a", -0.003, 0.2497, 0.9019], ["O", "4a", 0.1254, 0.9238, 0.9611], ["Se", "4a", 0.22, 0.5266, 0.241]], "relaxed_in": "r²SCAN", "starting_structure": "a calculated one from the Open Quantum Materials Database"}, "ground_state": {"method": "r²SCAN", "program": "dft", "energy_above_hull_meV_per_atom": 190}, "notes_on_the_results": {"notes": ["By their coarse meshes of k-points, the list's energies can be several meV off.", "The crystal's relaxation moved far from the starting structure.", "Spins are opposed in all of the Fe–Fe pairs at 3.37 Å and in all at 4.42 Å. The spins form alternating (001) layers, 1.3 to 3.6 Å apart.", "This is the lowest state found from 19 collinear starts. The list's distances and energies, per Fe, are from rougher runs with fewer k-points, on the structure relaxed from parallel spins. With the two compared states relaxed and with the full k-points, this state lies 90 meV per Fe below parallel spins. The list leaves out further states, from −54 up.", "Without a U, the gap in r²SCAN of a compound with moments on an open d shell can be several times too narrow."]}}